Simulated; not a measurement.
{"formula": "Ni2FeV3(PO4)6", "space_group": "P1", "property": "effective masses", "method": {"name": "r²SCAN+U without spin–orbit coupling or phonons, as the bare bands' conductivity masses, averaged over each edge's carriers at 300 K", "program": "The DFT code and BoltzTraP2 26.3.1"}, "notes": ["A carrier's mass is the harmonic mean over directions.", "The distance to the next band is the least at one k-point, among the states within 0.1 eV of the edge.", "The moments are held in their order, which a real crystal may have lost at 300 K. Another order, even of nearly the same energy, can halve or double a heavy mass.", "Values are capped at 50 mₑ. A heavier mass is only rough, and the interpolation's noise can make it far too light.", "These masses can depend strongly on the U, and with the same U two codes differed by a quarter in one of our tests. Real carriers in such a crystal may hop as small polarons, which are left out.", "The remaining notes are on the crystal's structure and ground state.", "In our tests on oxides, the gap in r²SCAN with a U missed measured ones by 0.5 eV on average, and was about as often too wide as too narrow.", "r²SCAN+U can choose the wrong magnetic order, or give one to a crystal that really has none.", "With a U, an order of the d orbitals can distort a crystal far more than it really does."], "caution": "Some of these results are doubtful; see the notes after them.", "values": {"electron_mass_mₑ": "over 50", "electron_masses_by_direction_mₑ": {"at 4° from the normal to the ac plane": "over 50", "at 16° from c": "over 50", "at 16° from [10−1]": "over 50"}, "electron_density_of_states_mass_mₑ": 17, "effective_density_of_conduction_states_at_300_K_per_cm3": 1.7e+21, "distance_to_the_next_conduction_band_of_its_spin_eV": 0.01, "hole_mass_mₑ": "over 50", "hole_masses_by_direction_mₑ": {"at 16° from [1−1−1]": 32, "at 18° from [11−1]": "over 50", "at 2° from [1−11]": "over 50"}, "hole_density_of_states_mass_mₑ": 14, "effective_density_of_valence_states_at_300_K_per_cm3": 1.4e+21, "distance_to_the_next_valence_band_of_its_spin_eV": 0.21}, "structure": {"cell": {"a": 8.345, "b": 8.359, "c": 8.379, "alpha": 61.15, "beta": 61.3, "gamma": 61.3}, "sites": [["Ni", "1a", 0, 0, 0], ["Ni", "1a", 0.4999, 0.4993, 0.4985], ["Fe", "1a", 0.1422, 0.1422, 0.1419], ["V", "1a", 0.3568, 0.3562, 0.355], ["V", "1a", 0.644, 0.6434, 0.6413], ["V", "1a", 0.8574, 0.8605, 0.8593], ["P", "1a", 0.0438, 0.7489, 0.4542], ["P", "1a", 0.2503, 0.5436, 0.9539], ["P", "1a", 0.4552, 0.0433, 0.7488], ["P", "1a", 0.544, 0.9555, 0.2502], ["P", "1a", 0.7496, 0.4559, 0.0422], ["P", "1a", 0.9549, 0.2499, 0.5424], ["O", "1a", 0.0076, 0.8101, 0.6126], ["O", "1a", 0.0518, 0.9068, 0.2567], ["O", "1a", 0.0924, 0.7417, 0.9451], ["O", "1a", 0.1159, 0.3222, 0.4947], ["O", "1a", 0.1848, 0.387, 0.9891], ["O", "1a", 0.2438, 0.5857, 0.4344], ["O", "1a", 0.2579, 0.0513, 0.9062], ["O", "1a", 0.3225, 0.4947, 0.115], ["O", "1a", 0.3872, 0.9917, 0.1842], ["O", "1a", 0.4136, 0.5616, 0.7553], ["O", "1a", 0.4384, 0.2426, 0.5853], ["O", "1a", 0.4949, 0.1164, 0.3231], ["O", "1a", 0.5043, 0.8832, 0.6751], ["O", "1a", 0.5604, 0.7563, 0.4135], ["O", "1a", 0.5864, 0.4371, 0.2416], ["O", "1a", 0.6123, 0.0076, 0.8146], ["O", "1a", 0.6759, 0.5046, 0.8821], ["O", "1a", 0.7422, 0.9467, 0.0942], ["O", "1a", 0.7556, 0.4124, 0.5606], ["O", "1a", 0.8124, 0.6141, 0.0084], ["O", "1a", 0.8829, 0.675, 0.5013], ["O", "1a", 0.9071, 0.2582, 0.0509], ["O", "1a", 0.9458, 0.0917, 0.7408], ["O", "1a", 0.9906, 0.1843, 0.3863]], "relaxed_in": "r²SCAN+U (U = 2.4 eV on Ni, 2.5 eV on Fe and 1 eV on V)", "starting_structure": "a calculated one from the Materials Project"}, "ground_state": {"method": "r²SCAN+U", "program": "dft", "energy_above_hull_meV_per_atom": 17, "magnetic_order": "antiferromagnetic", "kind_of_order_is_decided_in_this_method": false}, "notes_on_the_results": {"notes": ["Electrons: 51 mₑ at 4° from the normal to the ac plane, 140 at 16° from c and 240 at 16° from [10−1], with a harmonic mean of 98. Their density-of-states mass, with all bands and valleys, is 16.9 mₑ. At the edge's own wavevector, the next band of its spin lies 0.08 eV higher. Among the states within 0.1 eV of the edge, that vertical distance falls to about 0.01 eV.", "Holes: 32.4 mₑ at 16° from [1−1−1], 77 at 18° from [11−1] and 750 at 2° from [1−11], with a harmonic mean of 66. Their density-of-states mass, with all bands and valleys, is 14.4 mₑ. At the edge's own wavevector, the next band of its spin lies 0.25 eV lower. Among the states within 0.1 eV of the edge, that vertical distance falls to about 0.21 eV.", "The gap of these bands, 0.42 eV, is well under HSE06's, 1.73, but HSE06 can overstate the gaps of such compounds, so either may be the nearer.", "The real crystal may be a metal, without these band edges.", "The magnetic cell is twice as large as the crystal's primitive cell. That folds the bands, so the next band can be the same one, brought from another wavevector.", "The remaining notes are on the crystal's structure and ground state.", "The crystal's structure is within 0.1 Å of space group R3.", "The crystal's relaxation began in space group R3 with 36 atoms in the primitive cell, and didn't keep that symmetry.", "The magnetic order is undecided, since the lowest states are too close to rank with confidence."], "on_the_method": {"known_error": "We have no test on magnets or on bands as narrow as its electrons' and holes', whose masses depend strongly on the functional and the U, and whose real carriers often hop as small polarons."}}, "run_times": {"this_property": ["r²SCAN+U single point with band energies, 7 runs (72 atoms, 72 k-points, spin-polarised): from 4.7 min (bands at 2 k-points) to 15 min (bands at 160 k-points) on 16 vCPUs (AMD EPYC), summing to 67 min.", "BoltzTraP2, band interpolation and Boltzmann transport (72 atoms, 12 bands, 57 irreducible k-points): 3 s on 4 vCPUs (AMD EPYC).", "Together these used 18 vCPU-hours."]}}